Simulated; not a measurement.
{"material": "amorphous Ta₇₁Hf₁₇Zr₁₂ oxide", "nominal_atomic_percent": {"Hf": 5.07, "O": 70.19, "Ta": 21.16, "Zr": 3.58}, "how_its_cells_were_made": "The learned potential PET-MAD-S 1.6 cooled 6 melts of about 100 atoms (starting temperature 4300 to 4500 K) at 95 to 99 K/ps, with its pressure corrected to DFT's, to 45% of their starting temperature, and then to 300 K in a few ps. VASP, in r²SCAN+rVV10 without spin, then relaxed each glass's atoms and volume at 0 K. Springs kept the hot anions from pairing. So fast a quench leaves more disorder than a real glass has, and the composition may really crystallise or unmix.", "cell": "Number 5 of 6. One cell's values scatter about the glass's.", "atoms_in_the_cell": {"Hf": 5, "O": 68, "Ta": 20, "Zr": 4}, "structure": {"method": "A learned potential's quench, last relaxed in r²SCAN+rVV10 by our DFT code.", "cubic_cell_side_angstrom": 10.973, "positions_angstrom": {"Hf": [[1.66, 9.62, 6.46], [3.22, 8.43, 9.11], [3.18, 2.66, 9.84], [1.59, 5.91, 8.14], [8.79, 2.35, 4.16]], "O": [[0.44, 3.61, 1.1], [10.52, 6.61, 0.54], [4.33, 6.85, 9.71], [5.25, 8.79, 4.17], [8.08, 10.39, 0.64], [3.66, 2.4, 7.7], [0.5, 1.39, 2.69], [7.68, 2.36, 9.06], [1.77, 7.43, 1.67], [5.92, 4.53, 7.63], [0.23, 3.02, 7.2], [2.0, 7.86, 7.52], [3.9, 5.84, 1.88], [2.17, 4.08, 3.12], [1.84, 0.68, 6.47], [10.37, 8.84, 9.91], [4.07, 0.87, 9.51], [5.18, 3.48, 10.29], [1.61, 10.18, 4.27], [7.8, 8.01, 5.22], [8.54, 4.87, 7.93], [4.38, 0.71, 5.51], [9.89, 0.71, 7.7], [0.21, 5.91, 3.26], [7.98, 10.66, 6.26], [2.91, 4.44, 8.63], [0.81, 10.23, 8.29], [0.34, 9.73, 1.42], [4.3, 3.57, 5.3], [6.91, 6.33, 9.13], [0.28, 4.87, 9.37], [6.16, 10.86, 8.38], [1.36, 1.94, 9.43], [7.37, 8.45, 10.13], [3.5, 9.86, 2.11], [5.54, 0.44, 3.25], [8.39, 10.67, 9.05], [3.21, 1.63, 3.29], [0.18, 5.64, 6.78], [10.21, 8.93, 3.75], [6.26, 5.47, 0.42], [9.63, 0.36, 4.23], [8.7, 5.62, 5.54], [5.2, 3.25, 2.48], [10.49, 9.36, 6.31], [5.68, 7.44, 6.83], [6.08, 1.78, 6.93], [8.29, 6.7, 2.93], [3.56, 9.96, 7.75], [8.69, 4.32, 10.74], [3.49, 5.9, 6.64], [6.11, 7.87, 1.54], [2.87, 6.7, 4.33], [4.99, 9.21, 10.22], [3.01, 3.76, 0.61], [5.78, 0.26, 0.6], [10.2, 3.77, 4.79], [2.65, 1.39, 0.65], [3.34, 8.92, 5.51], [8.81, 8.1, 7.76], [8.15, 1.51, 2.37], [6.83, 2.49, 4.45], [1.66, 7.12, 9.83], [2.3, 9.41, 10.57], [8.64, 2.51, 6.34], [7.64, 9.61, 3.31], [8.76, 3.99, 2.83], [5.71, 6.39, 4.25]], "Ta": [[6.74, 7.75, 3.3], [5.96, 7.22, 10.57], [1.9, 2.5, 2.1], [4.76, 4.37, 1.09], [0.72, 8.17, 0.25], [7.78, 1.23, 7.58], [7.11, 0.08, 2.12], [8.91, 9.53, 5.09], [4.23, 4.2, 7.09], [10.45, 4.79, 0.03], [5.01, 2.21, 4.18], [9.45, 5.42, 3.73], [9.85, 9.63, 8.32], [6.82, 10.21, 10.16], [9.86, 4.26, 6.67], [4.57, 0.67, 7.55], [4.45, 7.33, 5.41], [0.71, 1.31, 7.82], [0.16, 10.46, 3.13], [2.16, 5.98, 2.85]], "Zr": [[3.81, 10.31, 3.98], [7.6, 6.7, 7.11], [3.72, 10.68, 0.39], [7.07, 4.26, 9.52]]}}, "density": {"method": "The volume that VASP's r²SCAN+rVV10 gave after the learned potential's quench.", "known_error": "It was 4% from the measured density (root mean square) in 45 oxide glasses and dense films.", "g_per_cm3": 7.5}, "thermal_conductivity": {"method": "Calculated by the harmonic theory of Allen and Feldman, in r²SCAN+rVV10 without spin, by our plane-wave PAW DFT code. That relaxed the cell's atoms again at its volume, to 0.003 eV/Å, and found its force constants by perturbation theory, at 500 eV and Γ. They were interpolated to 4×4×4 wavevectors, with the long-ranged forces of the Born charges. A mode's diffusivity sums its couplings to the others by the heat flux, and we gave that sum's delta function a Gaussian's standard deviation of 1.1 meV, which is four spacings of the lower half of the modes. The modes have Bose–Einstein statistics, and the structure is frozen at every temperature. Anharmonicity, the long free paths of sound waves, any electrons' heat and a film's interfaces are left out.", "known_error": "It usually reads low, and it failed its check on films. For about 55 bulk oxide glasses at room temperature, it gave a median 0.8 of the measured value, and 0.65 to 1.1 for eight in ten. About a quarter of those were measured as diffusivities, which we multiplied by our own heat capacities. For 19 oxide and nitride films the median was 0.8 too, but that range was 0.5 to 1.6, and it predicted the changes between one laboratory's films no better than assuming none. In–Zn and In–Ga–Zn oxides read 0.45 to 0.75, and no oxide of Hf or Zr could be checked. Other temperatures are nearly unchecked, and the cold values can be much lower still, as Si₃N₄'s was at 100 K.", "at_300_k_w_per_m_k": 0.726, "along_x_y_and_z_at_300_k_w_per_m_k": [0.684, 0.732, 0.76], "by_temperature_w_per_m_k": {"100 K": 0.372, "150 K": 0.503, "200 K": 0.6, "250 K": 0.672, "300 K": 0.726, "400 K": 0.797, "500 K": 0.839, "600 K": 0.865}}, "dielectric_response": {"method": "Perturbation theory in r²SCAN+rVV10 by our DFT code, on a shifted 2×2×2 mesh, with the ions' part from the harmonic modes at Γ. One soft mode can dominate that part in a cell.", "known_error": "These weren't themselves checked against measurements. In 356 oxide cells both constants were a median 2% above those of a method in VASP, whose static constant erred by about 25% against measured oxides. That one was 1.6 to 1.8 times too high for five of nine films with much La or Zr, and only 0.4 to 0.6 of the four highest measured constants, those of Nb₂O₅, SrTa₂O₆, LaLuO₃ and a bismuth borate.", "electronic_dielectric_constant": 4.3, "static_dielectric_constant": 17.8, "mean_born_charges_e": {"Hf": 5.16, "O": -2.48, "Ta": 6.04, "Zr": 5.55}}, "run_times": ["r²SCAN+rVV10 relaxation, perturbation theory with a field and Allen–Feldman sums in our DFT code (97 atoms): 553 s on 16 vCPUs (AMD EPYC)."]}